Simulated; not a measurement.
{"formula": "NiAu2InO6", "space_group": "C2/c", "property": "electric field gradients and quadrupole couplings", "method": {"name": "r²SCAN+U (U = 2.4 eV on Ni)", "program": "our DFT code", "known_error": "These runs use our DFT code's usual PAW data, as the ground state did."}, "notes": ["The gradients are for atoms at rest. Vzz is the tensor's principal value of largest size. A coupling is the size of eQVzz/h, for the isotope's tabulated quadrupole moment Q (Stone, IAEA, INDC(NDS)-0833, 2021). A site's number counts its element's sites in the structure's order.", "Spin–orbit coupling is left out, which can move the gradients at and beside Au and In. In our tests it moved some heavy elements' by next to nothing, and Bi's in Bi₂Se₃ by over half.", "The gradients are those of the magnetic state, whose order, uneven filling of the orbitals or slight distortion can give a site a gradient or an asymmetry that the structure's symmetry forbids. Where it makes a site's atoms differ, the largest is given. An NQR line leaves out the hyperfine field of that order, which would split it.", "The remaining notes are on the crystal's structure and ground state.", "In our tests on oxides, the gap in r²SCAN with a U missed measured ones by 0.5 eV on average, and was about as often too wide as too narrow.", "r²SCAN+U can choose the wrong magnetic order, or give one to a crystal that really has none."], "caution": "Some of these results are doubtful; see the notes after them.", "values": {"sites": {"Ni": {"Vzz_1e21_V_per_m2": 2.01, "asymmetry": 0.2, "isotope": "61Ni", "quadrupole_coupling_size_MHz": 7.87, "highest_NQR_line_MHz": 3.96}, "Au": {"Vzz_1e21_V_per_m2": 8.98, "asymmetry": 0.9, "Vzz_axis": "at 56° to its shortest bond (to O)", "isotope": "197Au", "quadrupole_coupling_size_MHz": 119, "highest_NQR_line_MHz": 67.0}, "In": {"Vzz_1e21_V_per_m2": 13.8, "asymmetry": 0.31, "isotope": "115In", "quadrupole_coupling_size_MHz": 257, "highest_NQR_line_MHz": 42.6}, "O1": {"Vzz_1e21_V_per_m2": -12.8, "asymmetry": 0.53, "isotope": "17O", "quadrupole_coupling_size_MHz": 7.91, "highest_NQR_line_MHz": 2.26}, "O2": {"Vzz_1e21_V_per_m2": 10.0, "asymmetry": 0.93, "isotope": "17O", "quadrupole_coupling_size_MHz": 6.21, "highest_NQR_line_MHz": 1.66}, "O3": {"Vzz_1e21_V_per_m2": -15.5, "asymmetry": 0.61, "isotope": "17O", "quadrupole_coupling_size_MHz": 9.58, "highest_NQR_line_MHz": 2.71}}}, "structure": {"cell": {"a": 11.729, "b": 7.213, "c": 5.767, "beta": 103.47}, "sites": [["Ni", "4e", 0, 0.1113, 0.25], ["Au", "8f", 0.247, 0.363, 0.2502], ["In", "4e", 0, 0.6642, 0.25], ["O", "8f", 0.077, 0.3064, 0.1314], ["O", "8f", 0.084, 0.0788, 0.6315], ["O", "8f", 0.1781, 0.3863, 0.7213]], "relaxed_in": "r²SCAN+U (U = 2.4 eV on Ni)", "starting_structure": "a calculated one from the Alexandria database"}, "ground_state": {"method": "r²SCAN+U", "program": "our DFT code", "energy_above_hull_meV_per_atom": 59, "magnetic_order": "antiferromagnetic"}, "notes_on_the_results": {"notes": ["By Löwdin's projections in our DFT code, Au's d orbitals hold 8.98 electrons, and dxy + dx²−y² − (dxz + dyz)/2 − dz² is +0.12, with z along the axis of Vzz. These counts move charge from anions to cations, so they compare only between sites with like neighbours, and to about 0.03 electron. A positive imbalance makes Vzz more positive, but uneven p orbitals, which aren't counted, often outweigh it.", "The gradient at Au is less sure than the known error says. Those of linear gold(I) were 11 to 38% too small, and those of square-planar gold(III) up to 1.9 mm/s off, most of all where the measured one is near zero.", "The gradient at Ni is less sure than the known error says. In our repeats of gradients over 0.3 × 10²¹ V/m² that passed our other checks, our DFT code's and VASP's sizes differed by over a quarter at 17 of 48 sites of Ni, against 4% of the sites of most other elements.", "Where the asymmetry is near 1, Vzz's sign and axis say little.", "The remaining notes are on the crystal's structure and ground state.", "The crystal's relaxation moved far from the starting structure.", "The electrons with a U may settle in several states, and this is the lowest that a search found in this cell."]}, "run_times": {"this_property": ["Our DFT code, r²SCAN+U single point with electric field gradients (40 atoms, 90 k-points, spin-polarised): 50 s on 16 vCPUs (Intel Xeon).", "Our DFT code, r²SCAN+U single point (40 atoms, 90 k-points, spin-polarised): 85 s on 16 vCPUs (AMD EPYC).", "Together these used 36 vCPU-minutes."]}}